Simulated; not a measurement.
{"formula": "Pd2SnGe", "space_group": "Pmn2_1", "property": "electric field gradients and quadrupole couplings", "method": {"name": "r²SCAN", "program": "our DFT code", "known_error": "In our tests on 74 crystals, 83 quadrupole couplings of various elements lay typically 10% from the measured ones, and within 25% four times in five, though small ones can be far off."}, "notes": ["The gradients are for atoms at rest. Vzz is the tensor's principal value of largest size. A coupling is the size of eQVzz/h, for the isotope's tabulated quadrupole moment Q (Stone, IAEA, INDC(NDS)-0833, 2021). A site's number counts its element's sites in the structure's order.", "Spin–orbit coupling is left out, which can move the gradients at and beside Sn. In our tests it moved some heavy elements' by next to nothing, and Bi's in Bi₂Se₃ by over half."], "caution": "Some of these results are doubtful; see the notes after them.", "values": {"sites": {"Pd1": {"Vzz_1e21_V_per_m2": -2.58, "asymmetry": 0.71, "isotope": "105Pd", "quadrupole_coupling_size_MHz": 41.2, "highest_NQR_line_MHz": 11.4}, "Pd2": {"Vzz_1e21_V_per_m2": 2.71, "asymmetry": 0.71, "isotope": "105Pd", "quadrupole_coupling_size_MHz": 43.3, "highest_NQR_line_MHz": 12.0}, "Sn": {"Vzz_1e21_V_per_m2": -11.7, "asymmetry": 0.02}, "Ge": {"Vzz_1e21_V_per_m2": -5.36, "asymmetry": 0.57, "Vzz_axis": "towards a neighbouring Pd", "isotope": "73Ge", "quadrupole_coupling_size_MHz": 25.4, "highest_NQR_line_MHz": 4.12}}}, "structure": {"cell": {"a": 3.636, "b": 6.143, "c": 6.363}, "sites": [["Pd", "2a", 0, 0.2221, 0], ["Pd", "2a", 0, 0.7662, 0.1199], ["Sn", "2a", 0, 0.5554, 0.7302], ["Ge", "2a", 0, 0.0628, 0.3911]], "relaxed_in": "r²SCAN", "starting_structure": "a calculated one from the Open Quantum Materials Database"}, "ground_state": {"method": "r²SCAN", "program": "our DFT code", "energy_above_hull_meV_per_atom": 8, "magnetic_order": "none"}, "notes_on_the_results": {"notes": ["By Löwdin's projections, Ge's p orbital along the axis of Vzz holds 0.96 electrons, and the two across it 0.87 each on average. These counts move charge from anions to cations, so they compare only between sites with like neighbours, and to about 0.03 electron. In our tests an imbalance of under 0.2 electron followed the gradient poorly.", "The gradient at Pd1 and Pd2 is what is left of large parts that cancel. In our repeats of gradients over 0.3 × 10²¹ V/m² that passed our other checks, our DFT code's and VASP's sizes differed by over a quarter at 3 of 36 sites of Pd and 12 of 55 of Pt.", "At Pd1, Pd2 and Sn, a coarser mesh of k-points may change the gradient by up to a quarter, or by 0.04 × 10²¹ V/m² where it is small."]}, "run_times": {"this_property": ["Our DFT code, r²SCAN single point with electric field gradients, 2 runs (8 atoms): 41 s (1,344 k-points) and 82 s (2,904 k-points) on 16 vCPUs (Intel Xeon).", "Our DFT code, r²SCAN single point (8 atoms, 576 k-points): 94 s on 4 vCPUs (Intel Xeon).", "Together these used 39 vCPU-minutes."]}}